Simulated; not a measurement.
{"formula": "Zr2Pt9Sn", "space_group": "P4/mmm", "property": "optical response and colour of a metal", "method": {"name": "r²SCAN", "program": "dft", "known_error": "In our tests on 21 metals, its reflectance near 633 nm missed the measured one by 4 percentage points in the median, but by 19 to 28 in copper, TiN and AuAl₂, and in an earlier test by 38 in VN."}, "notes": ["The spectrum is that of independent particles, without local fields or spin–orbit coupling. The free electrons' damping isn't calculated, but taken as 0.1 eV. The transitions between bands are smeared by 0.1 eV, and their lifetimes, which would smooth peaks and dips, are left out.", "A reflectance is a flat surface's at normal incidence, and the colour is that of its mirror reflection in daylight. They and ε are means over polarisations. The film is free-standing and has that mean ε, and the sunlight is AM1.5G. The sphere is far smaller than the wavelength, and a value for a range is a mean over photon energy. The dip is the lowest clear local minimum from 390 to 750 nm, and its place is only rough.", "The lowest plasmon is taken as the first energy at which ε₁ rises through zero with an ε₂ under 2, or under 5 if that zero is sharp. The strongest peak of energy loss can lie far higher. Over 8 eV ε₁ often grazes zero, so the plasmon can be many eV wide, and another zero could have counted. Its energy hasn't been tested against measurement."], "values": {"unscreened_plasma_energy_of_free_electrons_eV": 1.73, "least_unscreened_plasma_energy_over_polarisations_eV": 1.49, "polarisation_of_plasmon_and_onset": "across c", "lowest_plasmon_eV": 13.12, "interband_onset_eV": null, "reflectance_percent": {"450 nm": 61, "550 nm": 57, "633 nm": 58, "650 nm": 58}, "permittivity_at_633_nm": {"ε1": 16, "ε2": 34}, "dip_in_reflectance": {"wavelength_nm": 530, "reflectance_percent": 57}, "interband_ε2": {"0.5 eV": 10, "0.75 eV": 14, "1 eV": 22, "1.25 eV": 43, "1.5 eV": 35, "2 eV": 35, "3 eV": 23, "5 eV": 9.9}, "colour_CIELAB": {"L*": 81, "a*": 2, "b*": -3, "C*": 3}, "sunlight_absorbed_by_an_opaque_piece_percent": 42, "daylight_through_a_10_nm_film_percent": 12, "width_of_hyperbolic_range_eV": 0.0, "absorption_of_a_small_sphere_in_water_um2_per_um3": {"400 to 700 nm": 7.9, "700 to 1350 nm": 2.2}, "mean_interband_ε2_from_800_to_2500_nm": 26}, "structure": {"cell": {"a": 4.022, "c": 12.085}, "sites": [["Zr", "2g", 0, 0, 0.3335], ["Pt", "1c", 0.5, 0.5, 0], ["Pt", "2e", 0, 0.5, 0.5], ["Pt", "2h", 0.5, 0.5, 0.334], ["Pt", "4i", 0, 0.5, 0.1702], ["Sn", "1a", 0, 0, 0]], "relaxed_in": "r²SCAN", "starting_structure": "a calculated one from the Alexandria database"}, "ground_state": {"method": "r²SCAN", "program": "dft", "energy_above_hull_meV_per_atom": 0, "magnetic_order": "none"}, "notes_on_the_results": {"notes": ["The free electrons' plasma energy is 1.73 eV (1.8 across c and 1.5 along c). The plasmon is given for light polarised across c, where the crystal conducts best. That polarisation's ε₁ first rises through zero at 0.26 eV, but with an ε₂ of 31 that is too damped to count as a plasmon. The lowest zero that is sharp, or has little loss, is the plasmon at 13.12 eV.", "Up to 8 eV, the mean ε₂ of the transitions between bands has a local peak of 45 at 1.3 eV. For light polarised across c, the ε₂ of the transitions between bands is already over 1 at 0.3 eV, the lowest energy that is looked at, so no onset is given. A clear window, in which it stays under 1 just above the plasmon, is looked for only where the plasmon lies under 5 eV.", "At 633 nm, depending on the polarisation, it reflects 57% across c and 61% along c, a contrast of 4 points.", "The absorption of a small sphere of it in water has no strong, clear peak between 0.5 and 5 eV, but rises to 55 μm² per μm³ by 5 eV. The sphere's plasmon needs ε₁ near −3.5 and a small ε₂.", "From 3.54 eV to 3.68 eV, ε₁ is negative for one polarisation and positive for another, and that is the widest of several such stretches. But to count as hyperbolic it has to be larger in size than ε₂ in both, and no such range is 0.05 eV wide. Within that stretch it comes nearest at 3.64 eV, where ε is −0.82 + 18i across c and 0.55 + 18i along c."]}, "run_times": {"this_property": ["r²SCAN single point with independent-particle optics (12 atoms, 324 k-points, 162-point k-mesh for the optics, 216 bands, k·p interpolation between the k-points): 3.1 min on 4 vCPUs (AMD EPYC)."]}}